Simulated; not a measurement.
{"formula": "TlMgTeI", "space_group": "P3m1", "property": "spin–orbit splittings at the band edges", "method": {"name": "r²SCAN with spin–orbit coupling", "program": "dft", "known_error": "In our tests on 11 semiconductors with no atom heavier than tellurium, r²SCAN's split-off energies were typically 5% under the measured ones (in Carrier and Wei, arXiv:cond-mat/0403409), while its gaps are usually too narrow, and its spin splittings have had only one test against measurement (Sakano et al., arXiv:1205.3005)."}, "notes": ["The bands, and so the gap, were made self-consistent with spin–orbit coupling, with no atom moved.", "The ground state's gap with the coupling is from another run, whose band edges were sought in another way.", "The remaining notes are on the crystal's structure and ground state.", "Without spin–orbit coupling, the gap in r²SCAN+rVV10 of a halide of Tl or Pb is typically about 10% too narrow.", "With spin–orbit coupling a gap in r²SCAN+rVV10 is usually too narrow, so it needn't be nearer the real one than the gap without."], "values": {"r²SCAN_gap_without_the_coupling_eV": 2.19, "r²SCAN_gap_with_the_coupling_eV": 1.79, "valence_top_at": "A", "conduction_bottom_at": "H", "valence_spin_splitting_meV": 0, "valence_spin_splitting_coefficient_α_eV_Å": 0.09, "conduction_spin_splitting_meV": 560}, "structure": {"cell": {"a": 4.543, "c": 8.291}, "sites": [["Tl", "1a", 0, 0, 0], ["Mg", "1b", "1/3", "2/3", 0.4072], ["Te", "1c", "2/3", "1/3", 0.2857], ["I", "1b", "1/3", "2/3", 0.7385]], "relaxed_in": "r²SCAN+rVV10", "starting_structure": "a calculated one from the Alexandria database"}, "ground_state": {"method": "r²SCAN+rVV10", "program": "dft", "energy_above_hull_meV_per_atom": 55, "magnetic_order": "none"}, "notes_on_the_results": {"notes": ["Without the coupling, the valence edge at A has three levels within 702 meV. With it, the second pair of levels there lies 564 meV lower than the first, and the third 1.08 eV lower. The closest fit to one threefold level has a split-off energy of 632 meV. That doesn't count as a value, since levels so far apart may be unrelated, and fit by chance.", "Without the coupling, the conduction edge isn't a threefold level that lies clear of the other bands, so it gets no split-off energy.", "Spins at the valence edge: the band's two branches lie within 1 meV of each other. Near A they part by 2αk, with a linear coefficient α of 0.09 eV Å across [0 0 1] and next to nothing along it. The spins circle round the point at right angles to k, in Rashba's pattern. Their component along any one axis makes up at most 50% of their squared length, with each direction of k weighted by its splitting squared. Rashba's pattern makes up 100% of the spins' squared length, with the same weights.", "Spins at the conduction edge: the band's two branches lie 563 meV apart, with their spins along [0 0 1]. The edge is a valley away from the k-points at which time reversal makes them meet, so it has no linear coefficient. Of such points the band comes nearest to the edge at L, 171 meV higher, near which its branches part by 2αk, with α of 0.26 eV Å roughly across [1 0 3] and next to nothing along it."]}, "run_times": {"this_property": ["r²SCAN single point, 2 runs (4 atoms): 8 s (75 k-points) and 18 s (320 k-points) on 4 vCPUs (Intel Xeon).", "r²SCAN single point with band energies, 2 runs (4 atoms, 75 k-points): 16 s (bands at 77 k-points) and 16 s (bands at 49 k-points) on 4 vCPUs (Intel Xeon).", "r²SCAN+SOC single point with band energies (4 atoms, 75 k-points, with a search for the band edges over many further k-points): 24 s on 16 vCPUs (Intel Xeon).", "Together these used 10 vCPU-minutes."]}}